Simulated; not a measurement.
{"formula": "Li2In", "space_group": "Cmcm", "property": "optical response and colour of a metal", "method": {"name": "r²SCAN", "program": "dft", "known_error": "In our tests on 21 metals, its reflectance near 633 nm missed the measured one by 4 percentage points in the median, but by 19 to 28 in copper, TiN and AuAl₂, and in an earlier test by 38 in VN."}, "notes": ["The spectrum is that of independent particles, without local fields or spin–orbit coupling. The free electrons' damping isn't calculated, but taken as 0.1 eV. The transitions between bands are smeared by 0.1 eV, and their lifetimes, which would smooth peaks and dips, are left out.", "A reflectance is a flat surface's at normal incidence, and the colour is that of its mirror reflection in daylight. They and ε are means over polarisations. The film is free-standing and has that mean ε, and the sunlight is AM1.5G. The sphere is far smaller than the wavelength, and a value for a range is a mean over photon energy. The dip is the lowest clear local minimum from 390 to 750 nm, and its place is only rough.", "The lowest plasmon is taken as the first energy at which ε₁ rises through zero with an ε₂ under 2, or under 5 if that zero is sharp. The strongest peak of energy loss can lie far higher. Over 8 eV ε₁ often grazes zero, so the plasmon can be many eV wide, and another zero could have counted. Its energy hasn't been tested against measurement."], "caution": "The crystal's structure or ground state is in some doubt; see the notes after the results.", "values": {"unscreened_plasma_energy_of_free_electrons_eV": 5.43, "least_unscreened_plasma_energy_over_polarisations_eV": 4.47, "polarisation_of_plasmon_and_onset": "along c", "lowest_plasmon_eV": 11.07, "interband_onset_eV": null, "reflectance_percent": {"450 nm": 47, "550 nm": 44, "633 nm": 50, "650 nm": 50}, "permittivity_at_633_nm": {"ε1": 0.73, "ε2": 14}, "dip_in_reflectance": {"wavelength_nm": 520, "reflectance_percent": 42}, "interband_ε2": {"0.5 eV": 17, "0.75 eV": 13, "1 eV": 11, "1.25 eV": 12, "1.5 eV": 11, "2 eV": 14, "3 eV": 16, "5 eV": 3.3}, "colour_CIELAB": {"L*": 73, "a*": 7, "b*": -1, "C*": 7}, "sunlight_absorbed_by_an_opaque_piece_percent": 43, "daylight_through_a_10_nm_film_percent": 32, "width_of_hyperbolic_range_eV": 0.0, "absorption_of_a_small_sphere_in_water_um2_per_um3": {"400 to 700 nm": 17, "700 to 1350 nm": 9.5}, "mean_interband_ε2_from_800_to_2500_nm": 12}, "structure": {"cell": {"a": 4.736, "b": 9.968, "c": 4.724}, "sites": [["Li", "4c", 0, 0.0895, 0.25], ["Li", "4c", 0, 0.7422, 0.25], ["In", "4c", 0, 0.4132, 0.25]], "relaxed_in": "r²SCAN", "starting_structure": "a calculated one from the Materials Project"}, "ground_state": {"method": "r²SCAN", "program": "dft", "energy_above_hull_meV_per_atom": 0, "magnetic_order": "none"}, "notes_on_the_results": {"notes": ["The free electrons' plasma energy is 5.43 eV (5.5 along a, 4.5 along b and 6.2 along c). The plasmon is given for light polarised along c, where the crystal conducts best. That polarisation's ε₁ first rises through zero at 1.45 eV, but with an ε₂ of 11 that is too damped to count as a plasmon. The lowest zero that is sharp, or has little loss, is the plasmon at 11.07 eV.", "Up to 8 eV, the mean ε₂ of the transitions between bands has a local peak of 17 at 3.2 eV. For light polarised along c, the ε₂ of the transitions between bands is already over 1 at 0.3 eV, the lowest energy that is looked at, so no onset is given. A clear window, in which it stays under 1 just above the plasmon, is looked for only where the plasmon lies under 5 eV.", "At 633 nm, by axis, ε is −4.6 + 6.4i along a, 5.6 + 12i along b and 1.2 + 23i along c. Depending on the polarisation, it reflects 55% along a, 40% along b and 55% along c, a contrast of 15 points.", "Between 0.5 and 5 eV, a small sphere of it in water absorbs with its most prominent peak at 2.11 eV, where its cross-section for each volume is 21 μm² per μm³ and ε is −1.9 + 4.8i for the polarisation that absorbs most. By 5 eV that cross-section has risen further, to 137. The sphere's plasmon needs ε₁ near −3.5 and a small ε₂.", "From 1.46 eV to 3.27 eV, ε₁ is negative for one polarisation and positive for another. But to count as hyperbolic it has to be larger in size than ε₂ in both, and no such range is 0.05 eV wide. Within that stretch it comes nearest at 1.96 eV, where ε is −4.6 + 6.4i along a, 5.7 + 12i along b and 1.1 + 23i along c.", "The remaining notes are on the crystal's structure and ground state.", "Learned potentials relaxed some other structures of this formula and put them higher, and DFT didn't calculate them, so one may still be lower."]}, "run_times": {"this_property": ["r²SCAN single point with independent-particle optics (6 atoms, 640 k-points, 34 empty bands): 3.9 min on 4 vCPUs (AMD EPYC)."]}}